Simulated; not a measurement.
{"formula": "HfZr2Pd4Sb4", "space_group": "Pm", "property": "relaxed structure and formation energy", "method": {"name": "r²SCAN", "program": "dft", "known_error": "On compounds other than oxides and halides in our tests, it missed measured formation enthalpies by 0.06 eV per atom and volumes by 1.6% on average. Its competing phases and elements may have used any of our builds. Put on one zero, their energies agreed within 0.13 meV per atom in nine of ten, but about one magnetic run in fifty ended in another state."}, "notes": ["A learned potential took the relaxation's first steps, and DFT finished it. No distortion of lower symmetry was looked for, except any that an order of spins or orbitals brings, so the crystal may be unstable against one.", "The values with spin–orbit coupling rest on a further run, with no atom moved. All the others leave it out.", "The hull is built from a list of measured and predicted phases of these elements, in the same method. Most of those were relaxed by a learned potential and then loosely by DFT, which in a few left the potential's cell as it was.", "In our tests the cohesive energies of 22 transition metals missed by 0.4 eV per atom on average, and a compound carries its elements' errors in proportion.", "The states at the Fermi level are averaged over about 0.1 eV.", "A label such as Zr1 counts that element's sites, in the structure's order.", "Our list of phases has no other structure of this formula, so none was compared."], "structure": {"cell": {"a": 6.899, "b": 4.183, "c": 7.979, "beta": 90.77}, "sites": [["Hf", "1a", 0, 0, 0], ["Zr", "1b", 0.0735, 0.5, 0.3968], ["Zr", "1b", 0.5618, 0.5, 0.5014], ["Pd", "1a", 0.3804, 0, 0.2687], ["Pd", "1a", 0.9049, 0, 0.6401], ["Pd", "1b", 0.1468, 0.5, 0.7664], ["Pd", "1b", 0.6841, 0.5, 0.1366], ["Sb", "1a", 0.3003, 0, 0.6025], ["Sb", "1a", 0.7856, 0, 0.3198], ["Sb", "1b", 0.2895, 0.5, 0.0773], ["Sb", "1b", 0.7509, 0.5, 0.8169]], "relaxed_in": "r²SCAN", "before_relaxation": {"source": "a calculated one from the Open Quantum Materials Database", "space_group": "Pm", "cell": {"a": 6.856, "b": 4.195, "c": 8.048, "beta": 90.61}, "sites": [["Hf", "1a", 0, 0, 0], ["Zr", "1b", 0.0758, 0.5, 0.3935], ["Zr", "1b", 0.5632, 0.5, 0.4999], ["Pd", "1a", 0.3802, 0, 0.2653], ["Pd", "1a", 0.9003, 0, 0.6417], ["Pd", "1b", 0.1477, 0.5, 0.7654], ["Pd", "1b", 0.69, 0.5, 0.1359], ["Sb", "1a", 0.2999, 0, 0.6], ["Sb", "1a", 0.7873, 0, 0.3205], ["Sb", "1b", 0.2932, 0.5, 0.0739], ["Sb", "1b", 0.7462, 0.5, 0.8165]]}}, "values": {"formation_energy_eV_per_atom": -0.72, "energy_above_hull_meV_per_atom": 86, "cohesive_energy_eV_per_atom": 4.75, "band_gap_eV": 0.0, "states_at_fermi_level_per_eV_per_atom": 0.18, "unenhanced_sommerfeld_coefficient_mJ_per_K2_per_mol_of_atoms": 0.43, "density_g_per_cm3": 9.19, "volume_Å3_per_atom": 20.93, "magnetic_order": "none", "formation_energy_with_spin_orbit_eV_per_atom": -0.715, "band_gap_with_spin_orbit_eV": 0.0, "states_at_fermi_level_with_spin_orbit_per_eV_per_atom": 0.18, "dimensions_of_bonding": 3, "is_polar": true, "nearest_neighbours_Å": {"Pd–Sb": 2.6, "Zr–Sb": 2.82, "Hf–Pd": 2.94}, "neighbours": {"Hf": "6 Pd at 2.94 to 3.37 Å and 5 Sb (2 at 2.95, 1 at 2.97 and 2 at 3.07 Å)", "Zr1": "5 Sb (2 at 2.94, 1 at 2.97 and 2 at 3.07 Å), 6 Pd at 2.98 to 3.37 Å and 2 Zr at 3.46 and 3.64 Å", "Zr2": "5 Sb (1 at 2.82, 2 at 2.88 and 2 at 2.99 Å), 6 Pd at 3.04 to 3.58 Å and 2 Zr at 3.46 and 3.64 Å", "Pd1": "4 Sb (2 at 2.66, 1 at 2.73 and 1 at 2.82 Å), 4 Zr (2 at 3.05 and 2 at 3.16 Å), 2 Pd at 3.15 Å and 1 Hf at 3.37 Å", "Pd2": "4 Sb (1 at 2.67, 2 at 2.74 and 1 at 2.75 Å), 2 Pd at 2.85 Å, 1 Hf at 2.94 Å and 4 Zr (2 at 3.09 and 2 at 3.34 Å)", "Pd3": "4 Sb (1 at 2.66, 2 at 2.69 and 1 at 2.77 Å), 2 Pd at 2.85 Å, 1 Zr at 2.98 Å and 2 Hf at 2.99 Å", "Pd4": "4 Sb (1 at 2.60, 2 at 2.64 and 1 at 2.76 Å), 2 Zr at 3.04 and 3.37 Å, 2 Pd at 3.15 Å and 2 Hf at 3.22 Å", "Sb1": "4 Pd (2 at 2.69, 1 at 2.73 and 1 at 2.75 Å) and 4 Zr (2 at 2.88 and 2 at 3.07 Å)", "Sb2": "4 Pd (2 at 2.64, 1 at 2.67 and 1 at 2.82 Å), 4 Zr (2 at 2.94 and 2 at 2.99 Å) and 1 Hf at 2.97 Å", "Sb3": "4 Pd (3 at 2.66 and 1 at 2.76 Å), 2 Hf at 2.95 Å and 1 Zr at 2.97 Å", "Sb4": "4 Pd (1 at 2.60, 2 at 2.74 and 1 at 2.77 Å), 1 Zr at 2.82 Å and 2 Hf at 3.07 Å"}, "shortest_distances_of_other_pairs_Å": {"Hf–Zr": 3.82, "Sb–Sb": 3.82}, "lowest_mixture_of_other_formulas": [{"formula": "Zr3Pd4Sb4", "space_group": "I-42m", "share_of_atoms": 0.667, "formation_energy_eV_per_atom": -0.832, "structure_is_from": "OQMD"}, {"formula": "Hf3Pd4Sb4", "space_group": "I-42m", "share_of_atoms": 0.333, "formation_energy_eV_per_atom": -0.753, "structure_is_from": "OQMD"}], "energy_above_that_mixture_meV_per_atom": 86}, "notes_on_the_results": {"notes": ["The formation energy is relative to hcp Hf, ω-Zr (lower in r²SCAN than its usual form), fcc Pd (ferromagnetic in r²SCAN, unlike the real metal; the moments lower that metal by about 10 meV per Pd atom) and rhombohedral Sb.", "No lower state came from starting with parallel spins.", "It has no gap, as the valence and conduction bands overlap, by at least 0.36 eV.", "With spin–orbit coupling it has no gap, as the valence and conduction bands overlap by at least 0.32 eV. Without it there is none, as they overlap by at least 0.36 eV. The two overlaps come from different k-points, so a change in them needn't all be the coupling's."]}, "run_times": {"relaxation_and_ground_state": ["The learned potential PET-MAD, first guess at the structure, which DFT may not use (11 atoms): 14 s on 4 vCPUs (AMD EPYC).", "r²SCAN single point, 2 runs (11 atoms): 49 s (144 k-points, light settings) and 50 s (48 k-points, spin-polarised) on 4 vCPUs (Intel Xeon).", "r²SCAN single point, 3 runs (11 atoms): from 11 s (144 k-points, spin-polarised, light settings) to 30 s (378 k-points) on 16 vCPUs, summing to 69 s.", "r²SCAN relaxation (11 atoms, 168 k-points, 8 steps): 50 s on 16 vCPUs (Intel Xeon).", "r²SCAN single point with band energies, 3 runs (11 atoms, 200 k-points): from 30 s (bands at 20 k-points) to 44 s (bands at 288 k-points) on 16 vCPUs (Intel Xeon), summing to 1.8 min.", "r²SCAN single point with density of states (11 atoms, 105 k-points, 840-point k-mesh for the density of states): 50 s on 16 vCPUs (Intel Xeon).", "r²SCAN+SOC single point with density of states (11 atoms, 105 k-points, 840-point k-mesh for the density of states): 2.2 min on 16 vCPUs (Intel Xeon).", "r²SCAN+SOC single point with band energies (11 atoms, 105 k-points, bands at 13 k-points): 54 s on 16 vCPUs (Intel Xeon).", "Together these used 2.2 vCPU-hours."]}}